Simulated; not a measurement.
{"formula": "PbFePa2O8", "space_group": "I-4", "property": "band gap", "method": {"name": "HSE06, without phonons or spin–orbit coupling", "program": "dft", "known_error": "In our tests HSE06 left no gap in two magnets that are measured to have one of about 1 eV or more."}, "notes": ["The calculation keeps the crystal's symmetry, so it could miss a gap that needs orbitals or charges to order, or atoms to pair.", "The remaining notes are on the crystal's structure and ground state.", "Few compounds of Pa have been made, so a missing competing phase is likelier than usual.", "Without a U, r²SCAN can turn an insulating oxide or halide with moments into a metal.", "r²SCAN can give a metal moments that are too large, or that the real one lacks, and can choose the wrong order."], "caution": "The crystal's structure or ground state is in some doubt; see the notes after the results.", "values": {"band_gap_eV": 0.0}, "structure": {"cell": {"a": 5.343, "c": 10.912}, "sites": [["Pb", "2a", 0, 0, 0], ["Fe", "2c", 0, 0.5, 0.25], ["Pa", "2b", 0, 0, 0.5], ["Pa", "2d", 0, 0.5, 0.75], ["O", "8g", 0.1971, 0.2929, 0.5998], ["O", "8g", 0.1991, 0.2627, 0.3432]], "relaxed_in": "r²SCAN", "starting_structure": "a calculated one from the Alexandria database"}, "ground_state": {"method": "r²SCAN", "program": "dft", "energy_above_hull_meV_per_atom": 104, "band_gap_eV": 0.0, "band_gap_with_spin_orbit_eV": 0.0, "magnetic_order": "ferromagnetic", "kind_of_order_is_decided_in_this_method": false}, "notes_on_the_results": {"notes": ["Neither spin has a gap at the Fermi level in HSE06.", "The remaining notes are on the crystal's structure and ground state.", "The magnetic order is undecided, since the lowest states are too close to rank with confidence.", "The ground state's Fermi level lies about 0.6 eV below a gap of about 0.6 eV, with 1 hole between them for every 12 atoms."]}, "run_times": {"this_property": ["HSE06 single point with band energies, 2 runs (12 atoms, 5×5×5 k-mesh, bands at 3 k-points, spin-polarised): 2.7 to 4.3 min each on 16 vCPUs (Intel Xeon).", "PBEsol+U single point, 3 runs (12 atoms, 16 k-points, spin-polarised): 8 to 19 s each on 4 vCPUs (Intel Xeon), summing to 45 s.", "PBEsol+U search for the lowest filling of the orbitals (12 atoms, 16 k-points, spin-polarised, light settings): 6 s on 4 vCPUs (Intel Xeon).", "Together these used 1.9 vCPU-hours."]}}